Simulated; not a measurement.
{"formula": "YCo2Rh2B4", "space_group": "P4_2mc", "property": "altermagnetism and spin splitting", "method": {"name": "r²SCAN", "program": "dft", "known_error": "Its classing of a given order agreed with a second analysis for all 137 antiferromagnets in our tests, so it is as sure as the calculated order and structure."}, "notes": ["The remaining notes are on the crystal's structure and ground state.", "r²SCAN puts the magnetic metals Cr, Fe and Co too low in energy beside many of their compounds, so one that has been made can seem unstable, most of all where that element is among its competing phases.", "r²SCAN can give a metal moments that are too large, or that the real one lacks, and can choose the wrong order."], "caution": "The crystal's structure or ground state is in some doubt; see the notes after the results.", "values": {"is_altermagnet": false, "largest_spin_moment_within_a_sphere_μB": 0.96, "best_other_order_less_best_altermagnet_meV_per_magnetic_atom": -25}, "structure": {"cell": {"a": 5.196, "c": 7.164}, "sites": [["Y", "2c", 0, 0.5, 0], ["Co", "4d", 0.2536, 0, 0.145], ["Rh", "4e", 0.2465, 0.5, 0.3674], ["B", "4d", 0.1642, 0, 0.851], ["B", "4e", 0.3162, 0.5, 0.6646]], "relaxed_in": "r²SCAN", "starting_structure": "a calculated one from the Materials Project"}, "ground_state": {"method": "r²SCAN", "program": "dft", "energy_above_hull_meV_per_atom": 81, "magnetic_order": "antiferromagnetic"}, "notes_on_the_results": {"notes": ["In the calculated order, spins are parallel out to 2.56 Å, and opposed in all of the Co–Co pairs at 2.64 Å. The real crystal's pattern can be another.", "It isn't an altermagnet, since a translation takes one spin's atoms to the other's, which makes the two spins' bands the same at every k-point. Of the orders that were searched, the best altermagnet lies 25 meV per Co higher. That compares the best order of each sort on the structure and k-points of the search's rougher runs, and so leaves out what each gains by relaxing.", "The remaining notes are on the crystal's structure and ground state.", "In its magnetic order, a distortion shifts atoms by up to 0.03 Å, which is averaged out in the structure that is given."]}}